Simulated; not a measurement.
{"formula": "K3USb3Se8", "space_group": "R-3m", "property": "relaxed structure and formation energy", "method": {"name": "r²SCAN+rVV10", "program": "dft", "known_error": "On compounds of Pa to Cm in our tests, with or without rVV10, it missed over 50 measured formation enthalpies by 0.07 to 0.08 eV per atom and 147 volumes by 2.2% on average. Its competing phases and elements may have used any of our builds. Put on one zero, their energies agreed within 0.13 meV per atom in nine of ten, but about one magnetic run in fifty ended in another state."}, "notes": ["A learned potential took the relaxation's first steps, and DFT finished it. No distortion of lower symmetry was looked for, except any that an order of spins or orbitals brings, so the crystal may be unstable against one.", "The values with spin–orbit coupling rest on a further run, with no atom moved and the spins started along c. All the others leave it out. With Pa to Cm we haven't tested the coupling's effect on the formation energy against measurement, and it can differ much between functionals and between programs.", "The hull is built from a list of measured and predicted phases of these elements, in the same method. Most of those were relaxed by a learned potential and then loosely by DFT, which in a few left the potential's cell as it was.", "In our tests the cohesive energies of Th to Cm missed by up to 1 eV per atom.", "A label such as Se1 counts that element's sites, in the structure's order.", "The formation energy is relative to bcc K, α-U, rhombohedral Sb and trigonal Se.", "Our list of phases has no other structure of this formula, so none was compared.", "A partly filled 5f shell has several states in r²SCAN, and a calculation can end in one that is up to 0.1 eV per atom above the lowest, with another gap and another ranking of the magnetic orders.", "The moments on uranium are the spins alone, without the orbital moment, which opposes the spin and is usually as large or larger. The real moments on uranium, and their order, may be quite different, or they may vanish.", "Uranium has no stable isotope, so this crystal is radioactive.", "Its gap is called direct or indirect in the zone of the magnetic cell, which is twice as large as the crystal's primitive cell and folds its bands. r²SCAN puts the filled 5f levels of uranium too high and the empty ones too low, so the real gap may be much wider than r²SCAN's.", "Its band edges weren't searched for again with spin–orbit coupling, so its gap with that may be too wide. Its two gaps alone don't show whether spin–orbit coupling has inverted the bands.", "With spin–orbit coupling a gap in r²SCAN+rVV10 is usually too narrow, unless the bands are inverted, so it needn't be nearer the real one than the gap without.", "r²SCAN+rVV10 can choose the wrong magnetic order, or give one to a crystal that really has none."], "caution": "Some of these results are doubtful; see the notes after them.", "structure": {"cell": {"a": 8.324, "c": 23.041}, "sites": [["K", "9d", 0.5, 0, 0.5], ["U", "3a", 0, 0, 0], ["Sb", "9e", 0.5, 0, 0], ["Se", "6c", 0, 0, 0.2632], ["Se", "18h", 0.1651, 0.8349, 0.0681]], "relaxed_in": "r²SCAN+rVV10", "before_relaxation": {"source": "a calculated one from the Alexandria database", "space_group": "R-3m", "cell": {"a": 8.426, "c": 23.521}, "sites": [["K", "9d", 0.5, 0, 0.5], ["U", "3a", 0, 0, 0], ["Sb", "9e", 0.5, 0, 0], ["Se", "6c", 0, 0, 0.2645], ["Se", "18h", 0.1634, 0.8366, 0.0664]]}}, "values": {"formation_energy_eV_per_atom": -0.934, "energy_above_hull_meV_per_atom": 23, "cohesive_energy_eV_per_atom": 3.52, "band_gap_eV": 0.87, "gap_is_direct": false, "least_direct_gap_eV": 0.95, "density_g_per_cm3": 4.87, "volume_Å3_per_atom": 30.73, "magnetic_order": "antiferromagnetic", "kind_of_order_is_decided_in_this_method": true, "net_moment_μB_per_formula_unit": 0.0, "formation_energy_with_spin_orbit_eV_per_atom": -0.929, "band_gap_with_spin_orbit_eV": 0.6, "dimensions_of_bonding": 3, "is_polar": false, "nearest_neighbours_Å": {"U–Se": 2.85, "Sb–Se": 2.88, "K–Se": 3.27}, "neighbours": {"K": "6 Se (2 at 3.27 and 4 at 3.30 Å) [KSe₆ octahedron, angles 77 to 103°]", "U": "6 Se at 2.85 Å [USe₆ octahedron]", "Sb": "6 Se (4 at 2.88 and 2 at 2.90 Å) [SbSe₆ octahedron, angles 86 to 94°]", "Se1": "3 Sb at 2.90 Å and 3 K at 3.27 Å", "Se2": "1 U at 2.85 Å, 2 Sb at 2.88 Å and 2 K at 3.30 Å"}, "lowest_mixture_of_other_formulas": [{"formula": "K2Sb4Se7", "space_group": "C2/c", "share_of_atoms": 0.65, "formation_energy_eV_per_atom": -0.616, "structure_is_by_analogy": true}, {"formula": "K2USe3", "space_group": "C2/m", "share_of_atoms": 0.2, "formation_energy_eV_per_atom": -1.606, "structure_is_by_analogy": true}, {"formula": "K2U2Se5", "space_group": "Cmce", "share_of_atoms": 0.15, "formation_energy_eV_per_atom": -1.575, "structure_is_from": "Alexandria"}], "energy_above_that_mixture_meV_per_atom": 23}, "notes_on_the_results": {"notes": ["Through its 6 Se, U shares edges with 6 Sb. Through its 6 Se, Sb shares edges with 2 U and 4 Sb. That count leaves out K.", "In its magnetic order, a distortion strains the crystal by up to 0.3%, which is averaged out in the structure that is given."]}, "run_times": {"relaxation_and_ground_state": ["The learned potential PET-OMat, first guess at the structure, which DFT may not use (15 atoms): 10 s on 4 vCPUs (Intel Xeon).", "r²SCAN+rVV10 single point (15 atoms, 25 k-points, spin-polarised): 2.5 min on 4 vCPUs (Intel Xeon).", "r²SCAN+rVV10 single point, 6 runs (spin-polarised): from 36 s (30 atoms, 49 k-points, light settings) to 1.8 min (15 atoms, 128 k-points) on 16 vCPUs, summing to 6.3 min.", "r²SCAN+rVV10 relaxation, 3 runs (spin-polarised): from 98 s (15 atoms, 6×6×6 k-mesh, 5 steps) to 9.9 min (30 atoms, 24 k-points, 2 steps) on 16 vCPUs, summing to 15 min.", "r²SCAN+rVV10 relaxation (30 atoms, 24 k-points, spin-polarised, 4 steps): 29 min on 32 vCPUs (Intel Xeon).", "r²SCAN+rVV10 single point (15 atoms, 108 k-points, light settings): 32 s on 4 vCPUs (Intel Xeon).", "r²SCAN+rVV10 single point, 5 runs (30 atoms, spin-polarised): from 20 s (54 k-points, light settings) to 79 s (48 k-points) on 16 vCPUs, summing to 5.0 min.", "r²SCAN+rVV10 relaxation, with its SCF unconverged (30 atoms, 24 k-points, spin-polarised): 6.2 min on 16 vCPUs (AMD EPYC).", "r²SCAN+rVV10 single point with band energies, 3 runs (30 atoms, spin-polarised): from 33 s (18 k-points, bands at 11 k-points) to 3.4 min (48 k-points, bands at 74 k-points) on 16 vCPUs, summing to 5.1 min.", "r²SCAN+rVV10+SOC single point with band energies (30 atoms, 18 k-points, bands at 11 k-points): 4.4 min on 16 vCPUs (Intel Xeon).", "Together these used 27 vCPU-hours."]}}